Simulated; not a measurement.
{"formula": "C14H18CuIN4S2", "space_group": "C2/c", "property": "relaxed structure and formation energy", "method": {"name": "r²SCAN+rVV10", "program": "dft", "known_error": "On molecular and organic crystals with hydrogen in our tests, none with a Hubbard U, it put 14 formation energies 0.1 eV per atom below their measured enthalpies, and made volumes 5% too small, on average. Its competing phases and elements may have used any of our builds. Put on one zero, their energies agreed within 0.13 meV per atom in nine of ten, but about one magnetic run in fifty ended in another state."}, "notes": ["The values with spin–orbit coupling rest on a further run, with no atom moved. All the others leave it out.", "The hull is built from a list of measured and predicted phases of these elements, in the same method. Most of those were relaxed by a learned potential and then loosely by DFT, which in a few left the potential's cell as it was.", "In our tests the cohesive energies of 22 transition metals missed by 0.4 eV per atom on average, and a compound carries its elements' errors in proportion.", "The formation energy leaves out zero-point energy, which matters with so much hydrogen.", "An organic compound can lie far above the hull and still keep, since its bonds change only over high barriers.", "The groups are judged by their atoms' distances, and leave out bonds to metals.", "A label such as N1 counts that element's sites, in the structure's order.", "Our list of phases has no other structure of this formula, so none was compared.", "r²SCAN binds monovalent Cu in halides too weakly against divalent Cu and the metal, by 0.3 to 0.5 eV for each Cu atom in our tests against measurement. So it makes the real CuCl, CuBr and CuI unstable, and halides with less Cu too stable.", "r²SCAN+rVV10 puts Cu's and Ag's filled d levels too high, so such a compound's gap is typically 0.6 to 1.1 eV too narrow, and can close."], "values": {"formation_energy_eV_per_atom": -0.08, "energy_above_hull_meV_per_atom": 175, "cohesive_energy_eV_per_atom": 4.6, "band_gap_eV": 2.25, "gap_is_direct": true, "least_direct_gap_eV": 2.25, "density_g_per_cm3": 1.98, "volume_Å3_per_atom": 10.41, "magnetic_order": "none", "formation_energy_with_spin_orbit_eV_per_atom": -0.079, "band_gap_with_spin_orbit_eV": 2.22, "least_direct_gap_with_spin_orbit_eV": 2.22, "covalent_groups_of_non_metals_per_formula_unit": {"C14H18N4S2": 1}, "dimensions_of_bonding": 1, "is_polar": false, "nearest_neighbours_Å": {"H–C": 1.08, "N–C": 1.32, "C–S": 1.75, "N–Cu": 1.97, "Cu–I": 2.53}, "neighbours": {"N1": "2 C at 1.35 Å (116° apart) and 1 Cu at 1.97 Å", "N2": "2 C at 1.32 and 1.34 Å (117° apart)", "H1, H2, H3, H4, H5, H6, H7, H8 and H9": "1 C at 1.08 to 1.10 Å", "Cu": "2 N at 1.97 Å (123° apart) and 1 I at 2.53 Å [CuN₂I trigonal plane]", "C1": "2 H at 1.09 Å (110° apart), 1 C at 1.51 Å and 1 S at 1.81 Å (C–C–S 113°)", "C2": "2 N at 1.32 and 1.35 Å (127° apart) and 1 S at 1.75 Å", "C3 and C6": "3 H at 1.09 to 1.10 Å and 1 C at 1.49 Å", "C4": "1 H at 1.08 Å and 2 C at 1.39 Å (C–C–C 119°)", "C5 and C7": "1 N at 1.34 to 1.35 Å and 2 C at 1.39 to 1.49 Å", "S": "2 C at 1.75 and 1.81 Å (103° apart)", "I": "1 Cu at 2.53 Å"}, "lowest_mixture_of_other_formulas": [{"formula": "(NH4)2S", "space_group": "Fm-3m", "share_of_atoms": 0.367, "formation_energy_eV_per_atom": -0.377, "structure_is_from": "OQMD"}, {"formula": "C", "share_of_atoms": 0.335}, {"formula": "NH4I", "space_group": "P4/nmm", "share_of_atoms": 0.15, "formation_energy_eV_per_atom": -0.499, "structure_is_from": "the Materials Project"}, {"formula": "CH4", "space_group": "I-43m", "share_of_atoms": 0.073, "formation_energy_eV_per_atom": -0.258, "structure_is_from": "the Materials Project"}, {"formula": "Cu3S2", "space_group": "P-42_1m", "share_of_atoms": 0.042, "formation_energy_eV_per_atom": -0.267, "structure_is_by_analogy": true}, {"formula": "NH3", "space_group": "P2_13", "share_of_atoms": 0.033, "formation_energy_eV_per_atom": -0.365, "structure_is_from": "the Materials Project"}], "energy_above_that_mixture_meV_per_atom": 175}, "structure": {"cell": {"a": 14.156, "b": 7.535, "c": 17.04, "beta": 113.64}, "sites": [["N", "8f", 0.1199, 0.2639, 0.3346], ["N", "8f", 0.173, 0.0471, 0.4462], ["H", "8f", 0.0051, 0.1284, 0.9309], ["H", "8f", 0.0792, 0.444, 0.9907], ["H", "8f", 0.1089, 0.035, 0.5659], ["H", "8f", 0.1338, 0.3525, 0.6127], ["H", "8f", 0.159, 0.4157, 0.9336], ["H", "8f", 0.1759, 0.278, 0.021], ["H", "8f", 0.1828, 0.3685, 0.2108], ["H", "8f", 0.1851, 0.121, 0.7187], ["H", "8f", 0.2217, 0.5268, 0.2924], ["Cu", "4e", 0, 0.3883, 0.25], ["C", "8f", 0.0266, 0.0153, 0.5478], ["C", "8f", 0.1048, 0.1556, 0.3917], ["C", "8f", 0.1572, 0.414, -0.003], ["C", "8f", 0.2095, 0.3499, 0.6112], ["C", "8f", 0.2155, 0.2642, 0.335], ["C", "8f", 0.2362, 0.391, 0.2771], ["C", "8f", 0.2334, 0.4593, 0.556], ["S", "8f", 0.0194, 0.1746, 0.1105], ["I", "4e", 0, 0.7246, 0.25]], "relaxed_in": "r²SCAN+rVV10", "before_relaxation": {"source": "a measured one from the Crystallography Open Database", "space_group": "C2/c", "cell": {"a": 14.201, "b": 8.064, "c": 16.94, "beta": 111.66}, "sites": [["N", "8f", 0.1189, 0.2494, 0.3321], ["N", "8f", 0.1712, 0.0445, 0.4419], ["H", "8f", 0.0119, 0.1149, 0.9416], ["H", "8f", 0.0916, 0.4626, 0.9983], ["H", "8f", 0.0936, 0.0545, 0.5597], ["H", "8f", 0.1466, 0.3468, 0.6161], ["H", "8f", 0.1605, 0.4425, 0.9448], ["H", "8f", 0.1729, 0.3209, 0.0202], ["H", "8f", 0.1881, 0.35, 0.2149], ["H", "8f", 0.1975, 0.1419, 0.7252], ["H", "8f", 0.2246, 0.4835, 0.2872], ["Cu", "4e", 0, 0.3782, 0.25], ["C", "8f", 0.0238, 0.0214, 0.5466], ["C", "8f", 0.1038, 0.1441, 0.3881], ["C", "8f", 0.1581, 0.4331, 0.0005], ["C", "8f", 0.2116, 0.3484, 0.6151], ["C", "8f", 0.2138, 0.2537, 0.3315], ["C", "8f", 0.2341, 0.3718, 0.2718], ["C", "8f", 0.2346, 0.453, 0.5601], ["S", "8f", 0.0208, 0.1504, 0.1143], ["I", "4e", 0, 0.6905, 0.25]]}}, "measured": ["Measured at 295 K: a = 14.201 Å, b = 8.064 Å, c = 16.940 Å and β = 111.66° (Lu et al., Acta Crystallographica E, 2009; COD 2223058). The relaxed volume is 7.7% smaller. In the measured cell, the relaxed fractional coordinates put every atom but H within 0.28 Å of its measured place, and every H within 0.37 Å. A measured place of H is often rough, above all where it was found with X-rays, which hardly see H and put it too near the atom that it is bonded to."], "notes_on_the_results": {"notes": ["DFT reaches this structure both by itself and after a learned potential has taken the relaxation's first steps. No distortion of lower symmetry was looked for, except any that an order of spins or orbitals brings, so the crystal may be unstable against one.", "Its volume ends 8% smaller and its cell's b ends 7% shorter than in the measured structure from which it began. The calculation leaves out thermal and zero-point expansion.", "The strongest bonds, judged by their lengths, form chains, and the shortest contact between those is H–H at 2.47 Å. Between atoms other than H it is C–C at 3.33 Å.", "The formation energy is relative to N₂ molecules, H₂ molecules, fcc Cu, graphite, orthorhombic S₈ and solid I₂.", "No moments survive from a start with parallel spins.", "The band gap is direct, at Γ."]}, "run_times": {"relaxation_and_ground_state": ["The learned potential PET-MAD, first guess at the structure, which DFT may not use (80 atoms): 63 s on 4 vCPUs (AMD EPYC).", "r²SCAN+rVV10 single point, 3 runs (80 atoms): from 9 s (9 k-points) to 17 s (15 k-points, spin-polarised) on 16 vCPUs (AMD EPYC), summing to 42 s.", "r²SCAN+rVV10 relaxation, 5 runs (80 atoms): from 13 s (15 k-points, 2 steps) to 42 s (15 k-points, 13 steps) on 16 vCPUs (AMD EPYC), summing to 2.0 min.", "r²SCAN+rVV10 single point with band energies, 2 runs (80 atoms, 15 k-points): 19 s (bands at 14 k-points) and 35 s (bands at 51 k-points) on 16 vCPUs (AMD EPYC).", "r²SCAN+rVV10+SOC single point with band energies (80 atoms, 9 k-points, bands at 12 k-points): 33 s on 16 vCPUs (AMD EPYC).", "Together these used 70 vCPU-minutes."]}}